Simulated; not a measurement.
{"series": "Capture at the levels of Se_As–v_Ga in zinc-blende GaAs", "what_changes": "the charge", "about": "These values are gathered from the members' own records, and the series may have further members that aren't given here. A pair of members is compared in the methods that have both. The methods disagree on it if two put it in opposite orders, each by more than any stated margin, and it's otherwise too close to tell if one is within that margin. Signs are counted likewise. A percentage is null where the mean size is within the margin. Agreement between methods doesn't show that they're right.", "quantities": [{"quantity": "the level above the valence band, in eV", "methods_and_checks": ["DFT, in supercells of 120 to 224 sites, with the screened hybrid HSE06, r²SCAN with 1/ε∞ of exact exchange (DD-r²SCAN), the middle-range hybrid HISS and plain r²SCAN. Each has its own band edges and its own curves, along the line between the two charges' minima. A small v is a vacancy. HSE06's levels passed their lab check, missing 55 measured ones, mostly in Si, Ge and GaN, by 0.13 eV on average (10% of the gap), while HISS's and r²SCAN's failed it. HSE06's differences within a host missed by 0.14 eV, nearly their own mean size, its only three in oxides were about 0.4 eV too shallow, and no gate oxide or silicon nitride was checked."], "members": [{"member": "(0/-1)", "note": "Its own record has further notes.", "HSE06": 0.2, "DD-r²SCAN": 0.22, "HISS": 0.39, "r²SCAN": 0.06}, {"member": "(-1/-2)", "HSE06": 0.49, "DD-r²SCAN": 0.52, "HISS": 0.7}]}, {"quantity": "the mean of the two charges' relaxation energies, in eV", "methods_and_checks": ["DFT, in supercells of 120 to 224 sites, with the screened hybrid HSE06, r²SCAN with 1/ε∞ of exact exchange (DD-r²SCAN), the middle-range hybrid HISS and plain r²SCAN. Each has its own band edges and its own curves, along the line between the two charges' minima. A small v is a vacancy. These missed their lab check: 20 in HSE06, mostly in GaN, were too large by 0.17 eV on average (53% of their mean), as an offset and not a factor, though changes within a host were good to 28%."], "members": [{"member": "(0/-1)", "note": "Its own record has further notes. HSE06's, DD-r²SCAN's and r²SCAN's rest on an extended curve."}, {"member": "(-1/-2)", "note": "DD-r²SCAN's rests on an extended curve."}]}, {"quantity": "the classical barrier to capturing an electron, in eV, where the level is in the gap and the curves give one under 2.5", "methods_and_checks": ["DFT, in supercells of 120 to 224 sites, with the screened hybrid HSE06, r²SCAN with 1/ε∞ of exact exchange (DD-r²SCAN), the middle-range hybrid HISS and plain r²SCAN. Each has its own band edges and its own curves, along the line between the two charges' minima. A small v is a vacancy. These missed their lab check: half of 16 in HSE06 were 0.12 to 2.3 eV where the measured activation energy is under 0.09, so a high one doesn't show that the real capture is slow."], "members": [{"member": "(0/-1)", "note": "Its own record has further notes. HSE06's and DD-r²SCAN's rest on an extended curve."}, {"member": "(-1/-2)", "note": "HSE06's, DD-r²SCAN's and HISS's rest on an extended curve."}]}, {"quantity": "the classical barrier to capturing a hole, in eV, where the level is in the gap and the curves give one under 2.5", "methods_and_checks": ["DFT, in supercells of 120 to 224 sites, with the screened hybrid HSE06, r²SCAN with 1/ε∞ of exact exchange (DD-r²SCAN), the middle-range hybrid HISS and plain r²SCAN. Each has its own band edges and its own curves, along the line between the two charges' minima. A small v is a vacancy. These missed their lab check: half of 16 in HSE06 were 0.12 to 2.3 eV where the measured activation energy is under 0.09, so a high one doesn't show that the real capture is slow."], "members": [{"member": "(0/-1)", "note": "Its own record has further notes. HSE06's, DD-r²SCAN's, HISS's and r²SCAN's rest on an extended curve.", "HSE06": 0.01, "DD-r²SCAN": 0.01, "r²SCAN": 0.0}, {"member": "(-1/-2)", "note": "HSE06's is 0.3 to 0.5, by where the extension begins. r²SCAN's rests on an extended curve."}]}]}